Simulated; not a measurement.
{"formula": "LaAg2BiO2Se2", "space_group": "P4mm", "property": "Seebeck coefficient against doping and temperature", "of": {"carriers": "holes"}, "method": {"name": "Boltzmann equation at a constant relaxation time, on r²SCAN's bands with spin–orbit coupling", "program": "The DFT code and BoltzTraP2 26.3.1", "known_error": "In our tests on 18 doped crystals with gaps under 1 eV in r²SCAN, it missed 76 measured coefficients by 24 μV/K in the median, and nine in ten by under 100. Our checks add no k-points between the lines that a note describes, so a value can occasionally be off by several times what they show, above all where many bands cross near an edge, as in a supercell."}, "notes": ["The undoped values hang on the gap, and the coefficient above all on the assumption that electrons and holes have the same relaxation time. At 300 K they hold only for a perfect crystal, since a real one's defects can outnumber so few carriers.", "Each mass is that of one parabolic band with as many holes and the same conductivity or Seebeck coefficient. Those are of the holes alone, and count the undoped crystal's own among them.", "The values without an axis are for grains of all orientations side by side.", "While one sign of carrier conducts, the coefficient depends on how the relaxation time changes with energy, and not on its length. The second set of values has scattering in proportion to the density of states, which in doped crystals missed measurements by more, nearly always falling short, and sometimes had the wrong sign.", "Doping only moves the Fermi level in the static crystal's bands, which is crude at 10²¹ per cm³. Phonon drag and polarons are left out, and whether the crystal can be so doped or so heated isn't calculated.", "The remaining notes are on the crystal's structure and ground state.", "The ground state's two gaps alone don't show whether spin–orbit coupling has inverted the bands.", "r²SCAN puts Cu's and Ag's filled d levels too high, so such a compound's gap is typically 0.6 to 1.1 eV too narrow, and can close.", "With spin–orbit coupling a gap in r²SCAN is usually too narrow, unless the bands are inverted, so it needn't be nearer the real one than the gap without."], "caution": "Some of these results are doubtful; see the notes after them.", "structure": {"cell": {"a": 4.066, "c": 9.49}, "sites": [["Ag", "2c", 0.5, 0, 0], ["La", "1a", 0, 0, 0.3693], ["Bi", "1b", 0.5, 0.5, 0.6255], ["O", "2c", 0.5, 0, 0.5044], ["Se", "1a", 0, 0, 0.8064], ["Se", "1b", 0.5, 0.5, 0.204]], "relaxed_in": "r²SCAN", "starting_structure": "a calculated one from the Open Quantum Materials Database"}, "values": {"net_doping_per_cm3": [1e+18, 1e+19, 1e+20, 1e+21], "seebeck_coefficient_microvolt_per_K": {"300 K": [651, 454, 263, 99], "600 K": [254, 532, 343, 154], "900 K": [-193, 123, 370, 185]}, "seebeck_coefficient_with_scattering_by_density_of_states_microvolt_per_K": {"300 K": [525, 330, 158, 48], "600 K": [-502, 170, 276, 125], "900 K": [-294, -351, 47, 170]}, "seebeck_coefficient_by_axis_microvolt_per_K": {"a": {"300 K": [653, 456, 264, 98], "600 K": [275, 532, 343, 153], "900 K": [-186, 137, 370, 184]}, "c": {"300 K": [613, 417, 239, 123], "600 K": [-16, 533, 359, 180], "900 K": [-256, -42, 377, 202]}}, "conductivity_over_relaxation_time_1e18_per_ohm_m_s": {"300 K": [0.028, 0.27, 2.7, 21], "600 K": [0.034, 0.2, 2.0, 17], "900 K": [0.43, 0.33, 1.6, 15]}, "conductivity_over_relaxation_time_by_axis_1e18_per_ohm_m_s": {"a": {"300 K": [0.039, 0.39, 3.8, 30], "600 K": [0.048, 0.29, 2.8, 24], "900 K": [0.59, 0.46, 2.3, 21]}, "c": {"300 K": [0.0043, 0.042, 0.38, 2.6], "600 K": [0.0074, 0.029, 0.28, 2.6], "900 K": [0.13, 0.077, 0.26, 2.4]}}, "undoped_seebeck_coefficient_microvolt_per_K": {"300 K": -549, "600 K": -303, "900 K": -215}, "undoped_seebeck_coefficient_with_scattering_by_density_of_states_microvolt_per_K": {"300 K": -914, "600 K": -441, "900 K": -285}, "undoped_seebeck_coefficient_by_axis_microvolt_per_K": {"a": {"300 K": -524, "600 K": -292, "900 K": -209}, "c": {"300 K": -763, "600 K": -402, "900 K": -264}}, "undoped_conductivity_over_relaxation_time_1e18_per_ohm_m_s": {"300 K": 7.3e-05, "600 K": 0.046, "900 K": 0.47}, "undoped_conductivity_over_relaxation_time_by_axis_1e18_per_ohm_m_s": {"a": {"300 K": 9.8e-05, "600 K": 0.062, "900 K": 0.64}, "c": {"300 K": 2.4e-05, "600 K": 0.015, "900 K": 0.14}}, "undoped_carriers_of_each_sign_per_cm3": {"300 K": 500000000000000.0, "600 K": 3.4e+17, "900 K": 3.9e+18}, "fermi_level_below_the_valence_band_top_eV": {"300 K": [-0.11, -0.05, 0.01, 0.1], "600 K": [-0.31, -0.19, -0.07, 0.07], "900 K": [-0.41, -0.34, -0.17, 0.03]}, "conductivity_mass_in_electron_masses": {"300 K": [1.0, 1.0, 1.1, 1.4], "600 K": [1.4, 1.4, 1.4, 1.7], "900 K": [1.7, 1.7, 1.8, 1.9]}, "seebeck_mass_in_electron_masses": {"300 K": [3.4, 3.4, 3.5, 3.5], "600 K": [3.3, 3.3, 3.3, 3.2], "900 K": [3.0, 3.0, 3.0, 2.8]}, "highest_power_factor_over_relaxation_time_1e10_W_per_m_K2_s": {"300 K": 25, "600 K": 41, "900 K": 50}, "doping_at_that_power_factor_per_cm3": {"300 K": 4e+20, "600 K": 7e+20, "900 K": 1e+21}, "seebeck_coefficient_at_that_power_factor_microvolt_per_K": {"300 K": 161, "600 K": 179, "900 K": 185}, "gap_of_these_bands_eV": 0.54}, "ground_state": {"method": "r²SCAN", "program": "dft", "energy_above_hull_meV_per_atom": 11, "magnetic_order": "none"}, "notes_on_the_results": {"notes": ["The undoped crystal's own electrons and holes change the coefficient by 10 μV/K or more up to 10¹⁸ per cm³ at 600 K and up to 10²⁰ at 900 K, and the second set's often at heavier doping and lower temperature too. Those values, of which some even have their sign reversed, hang on the gap, and on giving electrons and holes the same relaxation time. r²SCAN usually makes a gap too narrow. HSE06 gives these bands a gap of 0.92 eV.", "The bands have a gap of 0.54 eV, against a gap of 0.74 eV without spin–orbit coupling. r²SCAN puts empty f bands too low and filled ones too high, so these results would be unreliable if the narrow f bands of La lay near a band edge, which this calculation doesn't tell.", "Within 0.3 eV of their top, the valence bands have maxima at Γ (one valley), at R (2 valleys, 0.04 eV lower) and at Γ (one valley, 0.21 eV lower). Valleys with a barrier of under 15 meV between them count as one. Where two bands cross, the interpolation can make the crossing look like a valley.", "The sums count the calculated bands' states within 1.2 eV of the band edges, with BoltzTraP2's limit on the Fermi function's argument (fd._FD_XMAX) set to 60. For the second set, our script finds the mean squared velocity at each energy in bins of 0.005 meV, on up to eight randomly shifted k-meshes.", "BoltzTraP2 interpolated the bands from 745 k-points that symmetry leaves distinct, and misses further points near the edges by about 1 meV. The crystal's lattice planes lie up to 9.5 Å apart, so each k-point near a band edge was put on a line of 16 across the zone, at right angles to those planes. As a check, the sums were repeated with lines of half as many, and with a Fourier series that is smoother from one line to the next, each time with other random shifts. That changes the given tables of Seebeck coefficients and conductivities by 2% or less, with a coefficient's size taken as at least 86 μV/K and at most 500.", "The highest power factor is sought among the dopings of 10¹⁷ to 10²¹ per cm³ that give the coefficient the carriers' own sign, and leave the Fermi level within 0.5 eV of the gap. At 900 K it is still rising at one of those limits."]}, "run_times": {"this_property": ["r²SCAN+SOC single point with band energies, 3 runs (8 atoms, 147 k-points): from 11 s (bands at 40 k-points) to 42 s (bands at 107 k-points) on 16 vCPUs, summing to 83 s.", "r²SCAN+SOC single point with band energies (8 atoms, 147 k-points, bands at 7 k-points): 56 s on 4 vCPUs (Intel Xeon).", "r²SCAN+SOC single point with band energies, 2 runs (8 atoms, 147 k-points): 3.8 min (bands at 248 k-points) and 8.8 min (bands at 249 k-points) on 4 vCPUs (Intel Xeon).", "BoltzTraP2, band interpolation and Boltzmann transport, 3 runs (8 atoms, 10 bands): from 23 s to 39 s (both of those: 745 irreducible k-points) on 4 vCPUs (AMD EPYC), summing to 94 s.", "BoltzTraP2, band interpolation and search for valleys (8 atoms, 10 bands, 254 irreducible k-points): 10 s on 4 vCPUs (AMD EPYC).", "Together these used 83 vCPU-minutes."]}}